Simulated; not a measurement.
{"property": "capture of carriers at a defect's level", "host": "bixbyite In₂O₃", "formula": "In2O3", "space_group": "Ia-3", "defect": "N on a site of O next to an interstitial F", "symbol": "N_O–F_i", "level": "(+1/0)", "method": "Every value is calculated by DFT, and not measured, in our plane-wave PAW DFT code. Each is under its method's name: the screened hybrid HSE06; DD-r²SCAN, which is r²SCAN with a share of 1/ε∞ = 0.232 of unscreened exact exchange; the middle-range hybrid HISS; or plain r²SCAN, whose gap is too narrow. The cell has 160 sites, on r²SCAN's lattice, with one mean-value k-point and smooth cutoffs centred on 510 eV (HSE06 and HISS) and 570 eV (DD-r²SCAN and r²SCAN). Each charge's start came from a search of many sites, shapes and spins in r²SCAN and HSE06, on an earlier build. HSE06 relaxed those starts. To find two states that a downhill path joins, one charge's structure is then given the other charge and relaxed. Each method relaxed both states at those spins, and followed each along the line through the minima, with closed shells kept unpolarised. Lower electronic states were searched for at both minima's structures, and not at the other points. The points take a looser SCF tolerance than the default, which moved a test's energy by under 0.2 meV. Where the carrier leaves its orbital on the defect, the difference of the two curves is extended as a straight line. Levels have Kumagai and Oba's correction (Phys. Rev. B 89, 195205), and count from that method's own band edges. The ions beyond the cell are added, as a second vibration that a point charge displaces, to the relaxation energies, Huang–Rhys factors, light, barriers and cross-sections. Cross-sections follow Alkauskas, Yan and Van de Walle (Phys. Rev. B 90, 075202), on each method's anharmonic curves. All take HSE06's electron–phonon coupling with the bands within 26 meV of the edge, uncorrected for the cell's charge, and a point charge's Sommerfeld factor at HSE06's harmonic mean mass. That analysis is by our own code. There is no spin–orbit coupling, dispersion term, vibrational entropy or narrowing of the gap by vibrations.", "lab_check": {"result": "This kind missed most of the marks that were set before it was compared with measurements. Only its levels passed. The figures are HSE06's, mostly for Si, Ge and GaN, and no gate oxide or silicon nitride was checked.", "levels": "Passed in HSE06 and DD-r²SCAN, and missed in the other two. 55 of 57 were found, and missed by 0.13 eV on average (10% of the gap), and by up to 0.67. DD-r²SCAN's missed by 0.13, HISS's by 0.18 and r²SCAN's by 0.28. Differences within a host missed by 0.14 eV, which is 90% of their mean size, though those over 0.2 eV had the right sign in 93% of pairs. The only three in oxides (Ga₂O₃ and ZnO) were all about 0.4 eV too shallow (34 to 71% of their depth). HSE06's gaps of GaN and AlN are 8% too narrow, and the other hybrids' 5 to 16% too wide. Oxides' gaps may be further off.", "relaxation_energies": "Missed. 20 were too large by 0.17 eV on average (53% of the measured mean), as an offset and not a factor, and the other hybrids' were larger still. In GaN about 0.07 eV of that comes from how the measured ones are defined. Changes within a host were good to 28%, and those over 0.1 eV had the right sign in 96% of pairs. Ten phonon energies were 37% too low, largely as they leave out the ions beyond the cell.", "light": "Missed. All 16 energies were too low, by 0.45 eV on average (17%; DD-r²SCAN's missed by 12% and HISS's by 11%) and by up to 1.3 in ZnO, though changes over 0.2 eV within a host all had the right sign. Ten widths in GaN were within 11% on average, but their order was unreliable.", "cross_sections": "Missed badly. 30 of 44 got a value. The 16 that release under three times their relaxation energy were off by a median factor of 10, and by up to 10⁵. The other 14 were off by a median factor of about 6,000, and by up to 10¹⁰ or more, nearly all too low, as were all 7 at attractive centres.", "barriers": "Missed. The cross-sections' own had a value for only 11, which missed by 0.02 eV on average, or as much as their size. Of the 16 classical barriers on the curves, 8 were under 0.1 eV, and the rest were 0.12 to 2.3 eV. So a high barrier or a small cross-section here doesn't show that the real capture is slow."}, "known_error": "A random sample, of 69 levels of 25 defects, was repeated in HSE06 in a cell about twice as large, at one k-point. In gaps over 2 eV the levels moved by 0.3% of the gap on average, the relaxation energies by 1.5% of their mean and the barriers by 5% of theirs. In narrower gaps those were 1.3%, 7% and 27%, the last mostly in a few cases. Cross-sections typically moved under twofold, but at worst by over 10⁵ (in Ge). By the later, fuller set of those repeats, about one in nine distances between the minima, and one in seven Huang–Rhys factors, moved by 10% or more. Searching 26 crossings in all coordinates changed their barriers by about 20% of their mean, and lowered 5 by over 0.1 eV. In a small cell, VASP's HSE06 repeated 172 sums of the two relaxation energies to 0.3% of their mean in the wider gaps, and to 0.5% in the narrower. In one more it ended in another electronic state, and was 55% higher. A barrier that rests on an extended curve is rough. Searching 61 defects again, with three times the random moves, found a lower state at 7 of their 183 stable charges (4%).", "definitions": "Q is the mass-weighted distance along the straight line from the higher charge's minimum (x = 0) to the lower's (x = 1). A charge's relaxation energy is its energy at the other's structure above its own minimum. Its phonon energy is from the cell's curvature along Q about that minimum, and its Huang–Rhys factor counts the phonons in its relaxation. A barrier on the curves is the least classical energy at which the two states meet, with the carrier at its band's edge. Tunnelling or a crossing off the line can make a real activation energy far lower, and a repulsive centre's field adds to it. Marcus's is (released − λ)²/4λ, for the mean relaxation energy λ, where the two are within twofold. A capture is inverted if it releases more than the final charge's relaxation energy. Light's energies are vertical ones, between the level and that band's edge. They're given where they lie in the gap and both charges keep the carrier on the defect, and don't show that it glows. A width is at half height, for a Gaussian. It takes one vibration along the line for all those in the cell, and so is narrower than they would give wherever soft and stiff ones both take part. A cross-section is for direct capture by many phonons alone, into one final structure, and is the coefficient over √(3kT/m), with the density-of-states mass. It leaves out capture through excited or hydrogen-like states, other vibrations, Auger capture and light, so a real one can be far larger. The carrier is taken to be in its band, though many oxides trap holes by themselves. A host's atom between the sites, with an empty site beside it, has sometimes just swung aside by about 1 Å, with its bonds whole. A small v is a vacancy.", "notes_with_values_in_HSE06_unless_they_name_another_method": ["In this host HSE06 traps a hole with no defect, about 0.12 eV from its band's edge. So a defect binds one only by as much as its level is deeper than that.", "Some of these results are doubtful; see the notes after them."], "band_gap_eV": {"HSE06": 2.6, "DD-r²SCAN": 3.52, "HISS": 3.55, "r²SCAN": 1.67}, "level_above_valence_band_eV": {"HSE06": 2.88, "DD-r²SCAN": 3.4, "HISS": 3.47, "r²SCAN": 2.07}, "distance_between_the_minima_u½Å": {"HSE06": 9.51, "DD-r²SCAN": 9.57, "HISS": 9.5, "r²SCAN": 9.62}, "longest_move_of_an_atom_Å": {"HSE06": 1.3, "DD-r²SCAN": 1.32, "HISS": 1.31, "r²SCAN": 1.34}, "part_of_each_relaxation_energy_from_ions_beyond_the_cell_eV": 0.22, "states": [{"charge": 1, "net_spin_μB": 1, "structure_in_HSE06": "One O lies between the sites, with 1 N at 1.33 Å, 2 In at 2.06 to 2.40 Å, 1 F at 2.58 Å and 1 O at 2.64 Å. One F lies on a 4-fold site of O, with 4 In at 2.21 to 2.46 Å and 4 O at 2.58 to 2.79 Å. One N lies 0.43 Å from a 4-fold site of O, with 1 O at 1.33 Å and 3 In at 2.12 to 2.46 Å.", "relaxation_energy_eV": {"HSE06": 1.91, "DD-r²SCAN": 1.97, "HISS": 2.05, "r²SCAN": 1.76}, "phonon_energy_meV": {"HSE06": 24, "DD-r²SCAN": 25, "HISS": 25, "r²SCAN": 24}, "Huang_Rhys_factor": {"HSE06": 74.0, "DD-r²SCAN": 74.0, "HISS": 78.0, "r²SCAN": 66.0}}, {"charge": 0, "net_spin_μB": 0, "structure_in_HSE06": "One O lies between the sites, with 1 N at 1.53 Å, 3 In at 2.15 to 2.36 Å, 3 O at 2.55 to 2.76 Å and 1 F at 2.61 Å. One F lies between the sites, with 2 In at 2.08 to 2.09 Å and 3 O at 2.55 to 2.68 Å. One N lies 0.55 Å from a 4-fold site of O, with 1 O at 1.53 Å and 3 In at 2.14 to 2.25 Å. A 4-fold site of O is empty, 1.41 Å from the O, 1.49 Å from the F and 2.85 Å from the N.", "relaxation_energy_eV": {"HSE06": 0.81, "DD-r²SCAN": 0.99, "HISS": 1.08, "r²SCAN": 0.57}, "phonon_energy_meV": {"HSE06": 27, "DD-r²SCAN": 28, "HISS": 28, "r²SCAN": 27}, "Huang_Rhys_factor": {"HSE06": 25.0, "DD-r²SCAN": 30.0, "HISS": 33.0, "r²SCAN": 16.0}}], "electron_capture": {"reaction": "N_O–F_i(+1) + e⁻ → N_O–F_i(0)", "centre": "attractive", "energy_released_eV": {"HSE06": -0.28, "DD-r²SCAN": 0.12, "HISS": 0.07, "r²SCAN": -0.4}, "Marcus's_barrier_eV": {"DD-r²SCAN": 0.31, "HISS": 0.36}, "absorbed_light_that_frees_the_carrier_eV": {"HSE06": 1.63, "DD-r²SCAN": 2.09, "HISS": 2.13, "r²SCAN": 1.36}, "doubts_on_the_cross_section": "An attractive centre often captures much faster through its hydrogen-like states.", "direct_multiphonon_cross_section_at_300_K_cm²": {"HSE06": "under 1e-24", "DD-r²SCAN": "under 1e-24", "HISS": "under 1e-24", "r²SCAN": "under 1e-24"}, "in_HSE06": {"coupling_eV_per_u½Å": 0.0009, "coupling_taken_at": "N_O–F_i(0)", "Sommerfeld_factor_at_300_K": 7.3}}, "hole_capture": {"reaction": "N_O–F_i(0) + h⁺ → N_O–F_i(+1)", "centre": "neutral", "energy_released_eV": {"HSE06": 2.88, "DD-r²SCAN": 3.4, "HISS": 3.47, "r²SCAN": 2.07}, "barrier_rests_on_an_extended_curve_in": "r²SCAN", "barrier_on_the_curves_eV": {"r²SCAN": 0.04}, "Marcus's_barrier_eV": {"DD-r²SCAN": 0.62, "HISS": 0.58}, "emitted_light_eV": {"HSE06": 0.97, "DD-r²SCAN": 1.43, "HISS": 1.42, "r²SCAN": 0.31}, "its_width_at_0_K_eV": {"HSE06": 0.41, "DD-r²SCAN": 0.42, "HISS": 0.44}, "doubts_on_the_cross_section": "With the coupling at N_O–F_i(0) instead, HSE06 gives 2.2e-20 cm².", "direct_multiphonon_cross_section_at_300_K_cm²": {"HSE06": 4.3e-18, "DD-r²SCAN": 1.3e-21, "HISS": 5.4e-21, "r²SCAN": 7.8e-15}, "its_range_among_the_hybrids_in_decades": 3.5, "in_HSE06": {"coupling_eV_per_u½Å": 0.0063, "coupling_taken_at": "N_O–F_i(+1)", "Sommerfeld_factor_at_300_K": 1.0, "coefficient_at_300_K_cm³_per_s": 2.2e-11, "cross_section_cm²": {"150 K": 1.2e-18, "450 K": 1.5e-17}, "its_activation_energy_near_300_K_eV": 0.07}}, "agreement_between_methods": {"the_level_lies": {"outside the gap": "HSE06 and r²SCAN", "in the gap's upper half": "DD-r²SCAN and HISS"}, "the_lower_barrier_on_the_curves_is": {"the hole's": "HSE06 and r²SCAN", "the electron's": "DD-r²SCAN", "neither, within 0.05 eV or both too high": "HISS"}, "the_electron's_capture_is": {"not inverted": "HSE06, DD-r²SCAN, HISS and r²SCAN"}, "the_hole's_capture_is": {"inverted": "HSE06, DD-r²SCAN, HISS and r²SCAN"}, "range_of_λ_among_the_hybrids_as_percent_of_its_mean": 14}, "atoms_in_HSE06": {"orbital_that_takes_the_carrier": "By Löwdin's projections at x = 0.5 and one k-point, which can make like atoms differ, it has 50% on N1 (mostly p) and 24% on O1 (mostly p), and 1% on the half of the atoms that is furthest from the defect.", "bonds_and_near_distances_that_change_most_Å_from_+1_to_0": ["In7–O1 3.608 → 2.355", "In5–F1 2.395 → 3.636", "In5–O1 3.154 → 2.225", "In1–N1 2.921 → 2.253", "In2–O1 2.401 → 2.994", "In7–F1 2.461 → 3.018"], "columns": "atom | place at x = 0, in Å from the defect's middle | move to x = 1, in Å | moments at x = 0 and 1, in μB | Bader charges likewise", "nearest_atoms": ["F1 | 1.55 0.48 1.27 | 0.51 1.15 -0.33 | 0.00 0.00 | -0.82 -0.82", "N1 | -0.94 -0.60 -1.17 | 0.39 0.22 0.43 | 0.49 0.00 | -0.55 -0.94", "O1 | -0.60 0.12 -0.10 | 1.08 -0.50 0.49 | 0.33 0.00 | -0.74 -0.93", "In1 | 0.68 1.70 -0.38 | -0.14 -0.12 -0.12 | 0.01 0.00 | 1.99 2.02", "In2 | -2.56 -1.27 0.03 | 0.18 0.06 -0.02 | 0.01 0.00 | 1.96 1.91", "In3 | 0.56 -1.14 -2.63 | -0.06 -0.03 0.12 | 0.03 0.00 | 1.93 1.91", "In4 | 3.17 1.11 2.63 | 0.03 0.05 -0.01 | 0.00 0.00 | 1.99 2.00", "In5 | 0.45 -1.21 2.56 | -0.07 -0.01 -0.11 | 0.00 0.00 | 1.99 1.98", "In6 | -2.07 1.05 -2.60 | -0.01 0.06 0.00 | 0.04 0.00 | 1.95 1.94", "In7 | 2.76 -1.18 -0.08 | -0.11 0.04 -0.01 | 0.00 0.00 | 1.97 1.97", "O2 | -0.89 -2.19 1.16 | -0.05 -0.17 -0.01 | 0.01 0.00 | -1.30 -1.30", "O3 | 1.86 -0.18 3.87 | -0.02 0.01 -0.14 | 0.00 0.00 | -1.31 -1.31", "O4 | 4.18 -0.15 1.11 | -0.05 -0.02 0.01 | 0.00 0.00 | -1.31 -1.31", "O5 | 1.94 0.27 -1.49 | 0.06 -0.02 -0.16 | 0.00 0.00 | -1.31 -1.31"]}, "curves_in_HSE06": {"columns": "x | Q in u½Å | the cell's energy in eV above its own minimum, of N_O–F_i(+1) | of N_O–F_i(0). Brackets mark a point that the curve leaves out, as one charge's electrons are changing their state there or before it, and a dash one that wasn't obtained.", "points": ["-0.49 | -4.65 | 2.666 | (3.201)", "-0.39 | -3.67 | 1.450 | (2.033)", "-0.28 | -2.62 | 0.641 | (1.253)", "-0.17 | -1.62 | 0.217 | (0.837)", "0.00 | 0.00 | 0.000 | 0.587", "0.10 | 0.95 | 0.052 | 0.591", "0.20 | 1.90 | 0.178 | 0.641", "0.30 | 2.85 | 0.338 | 0.690", "0.40 | 3.81 | 0.503 | 0.699", "0.50 | 4.76 | 0.655 | 0.650", "0.60 | 5.71 | 0.793 | 0.541", "0.70 | 6.66 | 0.934 | 0.386", "0.80 | 7.61 | 1.104 | 0.213", "0.90 | 8.56 | 1.342 | 0.065", "1.00 | 9.51 | 1.691 | 0.000", "1.15 | 10.98 | 2.541 | 0.231", "1.24 | 11.81 | 3.229 | 0.633", "1.34 | 12.76 | (4.206) | 1.436", "1.44 | 13.68 | – | 2.643"]}, "host_crystal": {"primitive_cell_Å": ["5.0785 5.0785 5.0785", "5.0785 -5.0785 -5.0785", "-5.0785 5.0785 -5.0785"], "supercell_matrix": [[-1, 1, 0], [-1, -1, -2], [-1, -2, -1]], "nearest_image_Å": 14.4, "means_over_directions_in_r²SCAN": {"optical_permittivity": 4.31, "static_permittivity": 10.5, "mean_longitudinal_optical_phonon_meV": 70}, "masses_of_one_band_and_valley_in_HSE06": {"electron": {"density_of_states": 0.22, "harmonic_mean": 0.22}, "hole": {"density_of_states": 5.0, "harmonic_mean": 4.4}}}, "notes_on_the_results": {"notes_with_values_in_HSE06_unless_they_name_another_method": ["The search for starts, in HSE06 or r²SCAN, met a state well under its own lowest N_O–F_i(+1), at this charge or another, in which the host had rearranged further or another defect had formed. That state wasn't taken as a start.", "In N_O–F_i(+1) an atom has taken another's site.", "The search for starts, in HSE06 or r²SCAN, met a state well under its own lowest N_O–F_i(0), at this charge or another, in which the host had rearranged further or another defect had formed. That state wasn't taken as a start.", "At the other charge's structure N_O–F_i(0) has a lower electronic state than the one whose values are given: by 0.40 eV in HSE06 (net spin 0 μB), 0.43 eV in DD-r²SCAN (net spin 0 μB), 0.37 eV in HISS (net spin 0 μB) and 0.22 eV in r²SCAN (net spin 0.1 μB).", "When the search's N_O–F_i(+1), which is 0.92 eV above the lowest, was given an electron, it relaxed to a state 0.46 eV above the lowest N_O–F_i(0).", "In HSE06 and r²SCAN the level lies outside the gap, so one of the two charges would give up its carrier to a band.", "In HSE06 and r²SCAN a curve has a hump between the minima, so the straight line is a poor path, and its barriers, phonon energies and cross-sections may be far off.", "In DD-r²SCAN and HISS an atom moves by over 0.6 Å, so one straight vibration describes the change only roughly.", "In r²SCAN the relaxation energy of N_O–F_i(0) is from a calculated point that the curves leave out, where the carrier has partly spread. The extended curve passes above it, at 0.70 eV, since the spreading lowers that point and the extension can overshoot."]}, "run_times": ["HSE06 relaxation and search for lower electronic states in our DFT code, 4 runs (161 atoms): 27 to 44 s each on one H100.", "HSE06 in our DFT code: both charges' relaxations, the points of both curves, and the searches for lower electronic states (161 atoms): 330 s on one H100.", "HSE06 relaxation of the perfect supercell, and band edges in the primitive cell, in our DFT code (160 atoms): 18 s on one H200.", "HSE06 electron–phonon couplings with the band edges in our DFT code (161 atoms): 236 s on one H100.", "DD-r²SCAN in our DFT code: both charges' relaxations, the points of both curves, and the searches for lower electronic states (161 atoms): 486 s on one H100.", "DD-r²SCAN relaxation of the perfect supercell, and band edges in the primitive cell, in our DFT code (160 atoms): 16 s on one H100.", "HISS in our DFT code: both charges' relaxations, the points of both curves, and the searches for lower electronic states (161 atoms): 464 s on one H100.", "HISS relaxation of the perfect supercell, and band edges in the primitive cell, in our DFT code (160 atoms): 38 s on one H200.", "r²SCAN in our DFT code: both charges' relaxations, the points of both curves, and the searches for lower electronic states (161 atoms): 1,687 s on 32 vCPUs (AMD EPYC 9755).", "r²SCAN relaxation of the perfect supercell, and band edges in the primitive cell, in our DFT code (160 atoms): 84 s on 32 vCPUs (Intel Xeon)."]}